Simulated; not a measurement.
{"formula": "GdCu3Mn4O12", "space_group": "Im-3", "property": "magnetic moments under pressure", "method": {"name": "r²SCAN+U (U = 1.7 eV on Mn), from cells of slightly less and more volume with the shape and atoms relaxed, at 0 K", "program": "dft", "known_error": "In our tests of r²SCAN on three strongly magnetic metals, the net moment's fall with pressure was within 12% of the measured one in two of them, but three times too small in YFe₂, and in 29 crystals whose d ln m/d ln V was 1 or more, another meta-GGA found no magnetic order in half, and typically differed by a factor of two in the rest."}, "notes": ["The remaining notes are on the crystal's structure and ground state.", "r²SCAN binds monovalent Cu in oxides too weakly against divalent Cu and the metal, by about 0.1 eV for each Cu atom in our test against measurement. So it makes Cu₂O unstable against CuO and Cu, though the real one is stable.", "r²SCAN+U can choose the wrong magnetic order, or give one to a crystal that really has none."], "caution": "The crystal's structure or ground state is in some doubt; see the notes after the results.", "structure": {"cell": {"a": 7.271}, "sites": [["Gd", "2a", 0, 0, 0], ["Cu", "6b", 0, 0.5, 0.5], ["Mn", "8c", 0.25, 0.25, 0.25], ["O", "24g", 0, 0.1781, 0.2991]], "relaxed_in": "r²SCAN+U (U = 1.7 eV on Mn)", "starting_structure": "a calculated one from the Materials Project"}, "values": {"log_moment_slope_with_log_volume": 0.54, "hydrostatic_bulk_modulus_GPa": 218}, "ground_state": {"method": "r²SCAN+U", "program": "dft", "energy_above_hull_meV_per_atom": 6, "magnetic_order": "ferrimagnetic", "kind_of_order_is_decided_in_this_method": false}, "notes_on_the_results": {"notes": ["With 2% less and more volume (steps of 0.02 in ln V), and the shape and atoms relaxed, in the same magnetic order, the pressure changes by +4.57 and −4.14 GPa, which is a bulk modulus of 218 GPa.", "The integral of the spin density's size, which is 1.20 μB per atom, changes by −1.04% when squeezed and by +1.11% when stretched, so d ln m/d ln V is 0.54. The net moment doesn't change.", "The remaining notes are on the crystal's structure and ground state.", "The magnetic order is undecided, since the lowest states are too close to rank with confidence.", "The crystal comes out as a metal with its U, which suits insulators: a U favours moments, and an order of charges or orbitals that would open a gap can be missed."]}, "run_times": {"this_property": ["r²SCAN+U relaxation in a fixed cell, 3 runs (20 atoms, 8×8×8 k-mesh, spin-polarised): from 24 s (3 steps) to 29 s (4 steps) on 16 vCPUs (AMD EPYC), summing to 79 s."]}}